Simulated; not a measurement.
{"property": "binding energies and charge levels of a defect pair", "host": "β-Ga₂O₃", "formula": "Ga2O3", "space_group": "C2/m", "defect": "S on a site of O next to an interstitial Li", "symbol": "S_O–Li_i", "method": "The defects' values and the gaps are calculated by DFT, and not measured. The main ones are the hybrid HSE06's, with PBE0's and r²SCAN's beside them where those were obtained. The program is the DFT code, a plane-wave PAW code, at 420 eV, with one mean-value k-point in each supercell. In every functional the cell is held at r²SCAN's lattice, and the host's sites and the distances between them are r²SCAN's. At each charge r²SCAN relaxed many starts in the small cell (sites, bonds made or broken, spins and random moves), and the best of those in the main cell. HSE06 then relaxed the best few at the charges that might be stable, with further starts where a carrier might settle on one atom. PBE0, whose gap is wider, relaxed HSE06's lowest states again. Charged cells have Kumagai and Oba's correction (Phys. Rev. B 89, 195205), by our own code, with the static permittivity. Band edges are the perfect crystal's in the same functional, a hybrid's from a coarse mesh plus r²SCAN's change to a fine one, and they aren't shifted to the measured gap. As a check of the size, r²SCAN's lowest structures were relaxed again in the large cell. There is no spin–orbit coupling, dispersion term or vibrational energy. Each run's spin is collinear and fixed. Open shells with no net spin were tried only on dangling bonds in a covalent crystal, or where some moments had turned over by themselves. Holes on separate anions were mostly tried only with parallel spins, so their net spin is undecided.", "known_error": "Against 60 measured levels of pairs, most of them in Si and none a deep one in an oxide, this method's HSE06 missed by 0.09 eV on average and by at most 0.42, so close levels or spins may be in the wrong order, and 14 of the 60 came out metastable or at or beyond a band's edge. Against 18 measured binding energies HSE06 missed by 0.21 eV on average and by at most 0.74, nearly always binding too strongly. Other functionals' values weren't checked against measurements. Levels in wide-gap oxides and nitrides are probably less sure, since they move with the share of exact exchange. The large cell moved about 95% of r²SCAN's levels and bindings by 0.09 eV or less, though it tends to move a layered host's further. Searching 61 defects again, with three times the random moves, found a lower state in HSE06 for 5 of them, by 0.2 to 0.5 eV, and at 7 of 183 stable charges.", "definitions": "The two parts are nearest neighbours of their kinds of site, and an interstitial lies beside its partner or on an atom beside it. A binding energy is the separate parts' energy less the pair's, so it's positive where they attract. At a fixed charge the parts share it in the cheapest way that their counted states allow, which may leave a hole (h⁺) or an electron (e⁻) to the crystal. At a given Fermi level each has its own stable charge, and electrons come and go at that level. A neutral defect is the lowest of its neutral state and its charged ones with their carriers given to the crystal, at the band's edge or self-trapped. Each charge has the lowest sites, shape and spin that were found for it, so a level may join states on unlike sites. Levels are thermodynamic. Stable charges, structures and unlabelled values are HSE06's. A level at or just beyond an edge is of a localised state, and may lie inside the real gap, above all where HSE06's is too narrow. Another functional's values are for the same charges, from its own valence band, and may lie outside its own gap. They're left out where no such state was obtained in it, or its lowest isn't counted. A state isn't counted if a carrier has over 30% of its weight spread on the far half of the atoms, so shallow, hydrogen-like levels are missing, and such a donor or acceptor shows as charged across the gap. Nor is one in which the host breaks down at an extreme charge, by joining its anions with more holes than the parts bring or by further atoms leaving their sites, though most that have a milder charge's shape do count, as do most pairs with v_O at +2. Such states weren't searched in full. A state's energy is its cell's less the perfect cell's, with its electrons exchanged at the valence band's top and no reservoir for its atoms. Its nearest atoms are in Å from its middle. An atom's moment is the spin in its share of the cell, which can be a neighbour's dangling bond's. A small v is a vacancy.", "notes_with_values_in_HSE06_unless_they_name_another_method": ["Some of these results are doubtful; see the notes after them."], "band_gap_eV": {"HSE06": 4.18, "PBE0": 4.9, "r2SCAN": 3.03}, "binding_energies": {"at_fixed_charge": [{"reaction": "S_O(+4) + Li_i(+1) → S_O–Li_i(+5)", "binding_eV": {"HSE06": -1.05, "PBE0": -1.05, "r2SCAN": -1.08, "r2SCAN_in_the_large_cell": -1.06}}, {"reaction": "S_O(+2) + Li_i(+1) → S_O–Li_i(+3)", "binding_eV": {"HSE06": -0.46, "PBE0": -0.47, "r2SCAN": -0.47, "r2SCAN_in_the_large_cell": -0.47}}, {"reaction": "S_O(0) + Li_i(+1) → S_O–Li_i(+1)", "binding_eV": {"HSE06": 0.03, "PBE0": 0.03, "r2SCAN": 0.03, "r2SCAN_in_the_large_cell": 0.03}}], "by_fermi_level_in_HSE06": [{"fermi_level": "the host's own trapped hole's", "reaction": "S_O(+4) + Li_i(+1) → S_O–Li_i(+5)", "doubt": "Undecided, since in HSE06 it would move by -0.4 eV with the rearranged states that aren't counted.", "binding_eV": {"HSE06": -1.05}}, {"fermi_level": "mid-gap", "reaction": "S_O(0) + Li_i(+1) → S_O–Li_i(+1)", "binding_eV": {"HSE06": 0.03}}, {"fermi_level": "the conduction band's bottom", "reaction": "S_O(0) + Li_i(+1) → S_O–Li_i(+1)", "binding_eV": {"HSE06": 0.03}}], "between_neutral_defects_in_HSE06": {"binding_eV": {"HSE06": 0.03}, "with_their_carriers_in_the_crystal": ["S_O–Li_i(+1)", "Li_i(+1)"]}}, "stable_charges_in_HSE06": [5, 3, 1], "charge_transition_levels": [{"transition": "(+5/+3)", "above_valence_band_eV": {"HSE06": 0.89, "PBE0": 1.28, "r2SCAN": -0.06, "r2SCAN_in_the_large_cell": -0.04}, "below_conduction_band_in_HSE06_eV": 3.3}, {"transition": "(+3/+1)", "above_valence_band_eV": {"HSE06": 1.31, "PBE0": 1.69, "r2SCAN": 0.39, "r2SCAN_in_the_large_cell": 0.39}, "below_conduction_band_in_HSE06_eV": 2.88}], "levels_of_metastable_charges_between": [{"transition": "(+5/+4)", "above_valence_band_eV": {"HSE06": 1.48, "r2SCAN": 0.32}, "below_conduction_band_in_HSE06_eV": 2.71}, {"transition": "(+4/+3)", "above_valence_band_eV": {"HSE06": 0.3, "r2SCAN": -0.44}, "below_conduction_band_in_HSE06_eV": 3.88}, {"transition": "(+3/+2)", "above_valence_band_eV": {"HSE06": 1.85, "r2SCAN": 0.68}, "below_conduction_band_in_HSE06_eV": 2.34}, {"transition": "(+2/+1)", "above_valence_band_eV": {"HSE06": 0.77, "r2SCAN": 0.1}, "below_conduction_band_in_HSE06_eV": 3.42}], "parts_alone": {"S_O": {"stable_charges_in_HSE06": [4, 2, 0], "charge_transition_levels": [{"transition": "(+4/+2)", "above_valence_band_eV": {"HSE06": 1.18, "PBE0": 1.57, "r2SCAN": 0.25, "r2SCAN_in_the_large_cell": 0.26}, "below_conduction_band_in_HSE06_eV": 3.0}, {"transition": "(+2/0)", "above_valence_band_eV": {"HSE06": 1.55, "PBE0": 1.94, "r2SCAN": 0.64, "r2SCAN_in_the_large_cell": 0.64}, "below_conduction_band_in_HSE06_eV": 2.63}], "levels_of_metastable_charges_between": [{"transition": "(+4/+3)", "above_valence_band_eV": {"HSE06": 1.83, "r2SCAN": 0.7}, "below_conduction_band_in_HSE06_eV": 2.35}, {"transition": "(+3/+2)", "above_valence_band_eV": {"HSE06": 0.53, "r2SCAN": -0.2}, "below_conduction_band_in_HSE06_eV": 3.65}, {"transition": "(+2/+1)", "above_valence_band_eV": {"HSE06": 2.06, "PBE0": 2.45, "r2SCAN": 0.9, "r2SCAN_in_the_large_cell": 0.9}, "below_conduction_band_in_HSE06_eV": 2.13}, {"transition": "(+1/0)", "above_valence_band_eV": {"HSE06": 1.05, "PBE0": 1.43, "r2SCAN": 0.38, "r2SCAN_in_the_large_cell": 0.38}, "below_conduction_band_in_HSE06_eV": 3.14}]}, "Li_i": {"stable_charges_in_HSE06": [1], "charge_transition_levels": []}}, "states": [{"method": "HSE06", "charge": 5, "stable_for_fermi_levels_eV": [0.0, 0.89], "net_spin_μB": 0, "structure": "One S lies between the sites, with 2 O at 1.55 to 1.57 Å and 2 Ga at 2.39 to 2.42 Å. One Li lies between the sites, with 4 O at 1.76 to 2.24 Å and 3 Ga at 2.41 to 2.56 Å. A 3-fold site of O is empty, 1.44 Å from the S and 4.56 Å from the Li. Those two atoms are 3.18 Å apart. Of the host's other atoms, these have drawn apart: O–Ga from 1.94 to 2.82 Å, Ga–O from 1.94 to 2.67 Å and O–Ga from 1.94 to 2.85 Å.", "energy_eV": {"HSE06": -547.614}, "of_which_Kumagai_Oba_correction_eV": 3.978, "nearest_atoms": ["S -0.02 -0.62 0.14", "Li -0.42 2.53 0.19", "O -1.55 -0.61 0.38", "O 0.42 0.88 0.24", "O -2.03 2.59 0.91", "O 0.48 4.09 -0.32", "O -1.00 2.49 -1.97", "Ga 0.85 -3.64 -1.71", "Ga 0.99 -0.43 -2.02", "Ga 1.03 -1.86 1.94", "Ga -2.57 2.61 -0.91", "Ga 0.93 2.80 -1.80", "Ga 0.97 4.25 1.48", "O -1.01 -3.27 -2.06", "O 1.01 -2.00 -2.96", "Ga 1.16 1.18 2.04"], "next_state_found": {"method": "HSE06", "higher_by_eV": {"HSE06": 0.03}, "net_spin_μB": 0, "structure": "One Li lies between the sites, with 4 O at 1.75 to 2.24 Å and 4 Ga at 2.29 to 2.60 Å. One S lies between the sites, with 2 O at 1.59 Å and 1 Ga at 2.37 Å. A 3-fold site of O is empty, 4.64 Å from the Li and 1.19 Å from the S. Those two atoms are 4.51 Å apart. Of the host's other atoms, these have drawn apart: O–Ga from 1.94 to 2.73 Å and O–Ga from 1.94 to 2.71 Å."}}, {"method": "HSE06", "charge": 4, "stable_for_fermi_levels_eV": null, "net_spin_μB": 1, "structure": "One Li lies between the sites, with 4 O at 1.74 to 2.21 Å and 4 Ga at 2.29 to 2.60 Å. One S lies 0.83 Å from a 3-fold site of O, with 1 O at 1.57 Å and 2 Ga at 2.38 to 2.51 Å. Those two atoms are 4.91 Å apart. Of the host's other atoms, these have drawn apart: O–Ga from 1.94 to 2.88 Å. Its largest moments, in μB, are 0.59 on S and 0.18 on O.", "energy_eV": {"HSE06": -546.137}, "of_which_Kumagai_Oba_correction_eV": 2.568}, {"method": "HSE06", "charge": 3, "stable_for_fermi_levels_eV": [0.89, 1.31], "net_spin_μB": 0, "structure": "One Li lies between the sites, with 4 O at 1.74 to 2.24 Å and 4 Ga at 2.30 to 2.61 Å. One S lies 0.67 Å from a 3-fold site of O, with 1 O at 1.67 Å and 3 Ga at 2.25 to 2.67 Å. Those two atoms are 4.83 Å apart. Of the host's other atoms, these have drawn apart: O–Ga from 1.94 to 2.94 Å.", "energy_eV": {"HSE06": -545.837}, "of_which_Kumagai_Oba_correction_eV": 1.522, "nearest_atoms": ["Li -0.23 -2.41 0.04", "S 0.23 2.41 -0.04", "O -1.18 3.16 0.43", "O -1.80 -2.42 0.78", "O 0.80 -0.94 -0.36", "O 0.84 -3.86 -0.34", "O -0.79 -2.42 -2.12", "Ga 1.39 2.24 1.88", "Ga 1.28 -2.45 -1.69", "Ga 1.14 3.86 -1.66", "Ga -2.34 -2.43 -1.02", "Ga 1.32 -3.93 1.46", "Ga 1.29 -0.81 1.45", "Ga 1.10 0.49 -1.69"], "next_state_found": {"method": "HSE06", "higher_by_eV": {"HSE06": 0.06}, "net_spin_μB": 0, "structure": "One S lies 0.66 Å from a 3-fold site of O, with 1 O at 1.67 Å and 3 Ga at 2.25 to 2.67 Å. One Li lies between the sites, with 4 O at 1.74 to 2.26 Å and 4 Ga at 2.31 to 2.60 Å. Those two atoms are 3.46 Å apart. Of the host's other atoms, these have drawn apart: Ga–O from 1.94 to 2.98 Å."}}, {"method": "HSE06", "charge": 2, "stable_for_fermi_levels_eV": null, "net_spin_μB": 1, "structure": "One Li lies between the sites, with 4 O at 1.74 to 2.21 Å and 3 Ga at 2.29 to 2.61 Å. One S lies 0.37 Å from a 3-fold site of O, with 3 Ga at 2.24 to 2.37 Å and 3 O at 2.77 to 2.89 Å. Those two atoms are 4.64 Å apart. Its largest moments, in μB, are 0.66 on S.", "energy_eV": {"HSE06": -543.991}, "of_which_Kumagai_Oba_correction_eV": 0.784}, {"method": "HSE06", "charge": 1, "stable_for_fermi_levels_eV": [1.31, 4.18], "net_spin_μB": 0, "structure": "One S lies 0.43 Å from a 3-fold site of O, with 3 Ga at 2.18 to 2.29 Å and 1 O at 2.81 Å. One Li lies between the sites, with 4 O at 1.76 to 2.17 Å and 2 Ga at 2.29 to 2.34 Å. Those two atoms are 3.26 Å apart.", "energy_eV": {"HSE06": -543.225}, "of_which_Kumagai_Oba_correction_eV": 0.253, "nearest_atoms": ["S -0.50 -1.50 0.38", "Li 0.50 1.50 -0.38", "O -1.06 1.58 0.43", "O 1.56 2.98 -0.71", "O 1.64 0.09 -0.74", "O -0.07 1.51 -2.48", "Ga -1.49 -1.54 -1.57", "Ga -1.34 0.09 1.76", "Ga 2.05 1.52 -2.06", "Ga -1.29 -3.16 1.76", "Ga -1.62 1.53 -1.38", "Ga 2.03 -0.02 1.10", "Ga 2.05 3.07 1.09"], "next_state_found": {"method": "HSE06", "higher_by_eV": {"HSE06": 0.18}, "net_spin_μB": 0, "structure": "One S lies on a 4-fold site of O, with 1 Li at 2.24 Å, 4 Ga at 2.30 to 2.36 Å and 7 O at 2.85 to 2.94 Å. One Li lies between the sites, with 3 O at 1.77 to 1.92 Å, 1 S at 2.24 Å and 1 Ga at 2.38 Å. Those two atoms are 2.24 Å apart. Of the host's other atoms, these have drawn together: Ga–O from 3.30 to 2.22 Å."}}], "search": {"charges_tried": [-1, 0, 1, 2, 3, 4, 5, 6, 7], "r2SCAN_relaxations_in_the_small_cell": 548, "r2SCAN_relaxations_in_the_main_cell": 63, "HSE06_relaxations": 28}, "host_crystal": {"lattice": "relaxed in r²SCAN", "primitive_cell_Å": ["0.0000 3.0389 0.0000", "-1.3883 0.0000 5.6397", "6.1273 -1.5195 0.0024"], "atoms_Å": ["Ga 0.7000 0.0000 1.6630", "Ga 4.0390 1.5195 3.9792", "Ga 3.9246 0.0000 1.0480", "Ga 0.8144 1.5195 4.5941", "O 1.1667 0.0000 3.4363", "O 3.5723 1.5195 2.2059", "O 2.0360 0.0000 0.3591", "O 2.7030 1.5195 5.2830", "O 5.0319 0.0000 4.2674", "O -0.2929 1.5195 1.3748"], "static_permittivity_in_r2SCAN_xx_yy_zz": [10.2, 10.4, 12.2], "supercells": {"small": {"atoms": 80, "nearest_image_Å": 9.5}, "main": {"atoms": 170, "nearest_image_Å": 12.6, "matrix": [[-2, -2, -1], [-4, 1, 0], [1, -1, -2]], "k_point": [0.23, -0.188, -0.083]}, "large": {"atoms": 340, "nearest_image_Å": 16.3}}}, "notes_on_the_results": {"notes_with_values_in_HSE06_unless_they_name_another_method": ["S_O–Li_i(+5) has a charge correction of 4.0 eV, so its energy is less sure.", "S_O–Li_i(+5) fits a point charge poorly, so its correction may be off by 0.2 eV, by a rough estimate.", "S_O–Li_i(+6) has a state in which atoms of the host have joined or left their sites, which isn't counted, whether the host or a guest holds the further holes. It would lie under the less positive charges for a Fermi level below 0.33 eV.", "S_O–Li_i(+7) has a state in which atoms of the host have joined or left their sites, which isn't counted, whether the host or a guest holds the further holes. It would lie under the less positive charges for a Fermi level below 1.03 eV.", "S_O(+4) has a charge correction of 2.5 eV, so its energy is less sure.", "S_O(+4) has a state in which atoms of the host have joined or left their sites, which isn't counted, whether the host or a guest holds the further holes. It would lie under the less positive charges for a Fermi level below 1.31 eV. The state that is given lies 0.26 eV above it.", "S_O(+5) has a state in which atoms of the host have joined or left their sites, which isn't counted, whether the host or a guest holds the further holes. It would lie under the less positive charges for a Fermi level below 1.03 eV.", "S_O(+6) has a state in which atoms of the host have joined or left their sites, which isn't counted, whether the host or a guest holds the further holes. It would lie under the less positive charges for a Fermi level below 1.29 eV.", "In HSE06 the host traps a hole by itself, 0.24 eV from the band's edge, so a further one that a defect holds no more than 0.05 eV deeper isn't counted."]}, "run_times": ["search of many r²SCAN relaxations, four at a time, in the small cell, 12 runs (80 to 81 atoms): 820 to 2,204 s each on 16 vCPUs (AMD EPYC).", "r²SCAN relaxation, in the main cell, 64 runs: 52 to 544 s each on 8 vCPUs (AMD EPYC, Intel Xeon).", "HSE06 band edges, in the primitive cell (10 atoms): 16 s on 32 vCPUs (AMD EPYC).", "r²SCAN band edges, in the primitive cell, 2 runs (10 atoms): 4 to 44 s each on 32 vCPUs (AMD EPYC).", "HSE06 relaxation, in the main cell, 29 runs: 7 to 30 s each on one H100.", "r²SCAN relaxation, in the large cell: 58 s on 32 vCPUs (AMD EPYC).", "r²SCAN relaxation, in the large cell, 3 runs: 7 to 8 s each on one H100.", "PBE0 relaxation, in the main cell, 4 runs: 6 to 7 s each on one H100.", "PBE0 band edges, in the primitive cell (10 atoms): 13 s on 32 vCPUs (AMD EPYC)."]}